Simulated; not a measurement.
{"fragment": "H", "formula": "H", "covered_by": "Si*, 21 in the cell, or 16.9 a nm²", "face": "tetragonal MoSi₂(112)", "about": "Part of a network of reactions for the thermal atomic layer deposition of MoSi2 on itself. The slab was cut from the crystal at rev-vdW-DF2's lattice (a = 3.215, c = 7.867 Å), and is 8.3 Å thick, with its lowest 57% of atoms held and Si outermost. In rev-vdW-DF2 it had the lowest surface energy of 19 endings of 9 low-index faces that aren't polar, each in its smallest cell, at chemical potentials midway between those of the film's equilibria with its two neighbouring solids. In rev-vdW-DF2's tests of this slab with Cl, CO and an adatom, a finer k-mesh than the energies' moved an energy of adsorption by up to 0.02 eV (1.8%), a wider cell (where the site was the same) by 0.03 eV (2.3%), and more held layers by 0.09 eV (7.4%), where the percentages are of those energies' mean size. Its outer atoms shift off their symmetric places, in patterns that lie within 0.02 eV a cell of one another. The film is taken to be this form of the crystal, though it may grow in another, or be amorphous.", "method": "Plane-wave PAW DFT in our DFT code. rev-vdW-DF2 made the structures and vibrations, from starts that learned potentials proposed, and r²SCAN+rVV10, optB88-vdW and RPBE are single points on those structures. optB88-vdW is close kin to rev-vdW-DF2, so their agreement shows little. RPBE has no dispersion, so it binds large fragments too weakly, to the slab and to each other. A star marks what is adsorbed. Energies are electronic, with no zero-point energy unless they say so. PET-MAD ran with D3 dispersion. The slab is Mo24Si60, with its lowest 48 atoms held, in a cell of 1.24 nm² by 27.5 Å, with a dipole correction. Its k-mesh is 2×2 shifted for structures and 3×3 for energies, which are extrapolated from a Gaussian smearing of 0.2 eV. Each energy had a search for lower electronic states. rev-vdW-DF2's also tested for a magnet, and the other methods have spin only where it found one. In a bond or a structure the slab's atoms are marked (s) and the layer's (l), and z is from the slab's highest atom under the layer alone. Atoms count as bonded within 1.22 times the sum of their covalent radii plus 0.1 Å, and hollows of different stacking aren't told apart. Wavenumbers are with the slab held still, so by the reduced mass the stretch of a bond to one of its atoms is too low, by up to about half where that atom is much the lighter. The layer is held still too, so the stretch of a heavy atom's bond to one of its light atoms can be several times too low. The layer serves as the surface. Its atoms stay near their places in the lowest arrangement found in which all touch the slab, and none of the slab's moves by over about 1.8 Å. Each energy is taken against that layer alone. Whatever the equation names is added to the whole layer. Whether such a layer would form, or last at a process's temperature, isn't tested here.", "the_layer_alone_in_rev-vdW-DF2": {"copies_by_their_bonds": {"Si to 1 Si": 10, "Si to 1 Mo and 2 Si": 5, "Si to 1 Mo and 3 Si": 2, "no bond to the slab": 2, "Si to 1 Mo and 1 Si": 1, "Si to 1 Mo and 4 Si": 1}, "contacts_of_bonding_length_between_copies": {"Si–Si": 33}, "it_rebuilds_the_face": "It moves atoms of the slab by up to about 1.6 Å."}, "known_errors": ["Against 9 binding energies of H, O and small molecules on Ru, Rh and Ir, derived from measurements, the mean absolute error was 0.33 eV (29% of the mean size) in rev-vdW-DF2, 0.49 (43%) in r²SCAN+rVV10, 0.33 (29%) in optB88-vdW and 0.29 (25%) in RPBE. In rev-vdW-DF2, all of them were too strong. RPBE's error is mostly that of NH₃ and two alkanes, which it binds too weakly or not at all. In rev-vdW-DF2, 7 differences between them of over 0.2 eV (0.61 on average) were 25% off, and 100% had the right sign. So rev-vdW-DF2 missed our pass mark (0.2 eV and 25%, with differences under 50% off and 85% right in sign). Trends between faces are barely tested. No measured case had a halogen, a precursor or a large ligand, or was on Mo or a compound.", "That check is of clean faces. Among spectators only two values were checked, water's binding among O on Ru and CO's barrier to burning among O on Rh (with 0.44 of a layer, against the measured 0.5), and the mean absolute error was 0.18 eV (20% of the mean size) in rev-vdW-DF2, 0.33 (37%) in r²SCAN+rVV10, 0.18 (21%) in optB88-vdW and 0.27 (30%) in RPBE. These are too few for a pass.", "A lower arrangement may exist. A fragment that is no step's reactant has seldom had such a start.", "Of 161 random states and tops on covered faces, a search twice as long from another seed found one lower by over 0.1 eV for 29 (18%), by 1.12 eV at most, and only a higher one for 25. It found one for 1 of the 2 that had none.", "In 14 random cases with no spin in the narrower cells, VASP's r²SCAN+rVV10 gave the saddles' heights over their two ends within 0.008 eV of this program's on average (1.0% of their mean size), and 0.04 eV at worst."], "search": "The learned potential PET-MAD relaxed 32 starts. Another learned potential relaxed the lowest again, with more starts. DFT relaxed 3 of the proposed structures.", "reaction": "0.5 H2(g) → H*", "its_energy_eV": {"covered": {"rev-vdW-DF2": -0.7, "r²SCAN+rVV10": -0.82, "optB88-vdW": -0.73, "RPBE": -0.6, "range": "0.22 eV, 31% of their mean size (0.12 eV without RPBE)", "signs": "agree"}, "clean": {"rev-vdW-DF2": -0.52, "r²SCAN+rVV10": -0.62, "optB88-vdW": -0.54, "RPBE": -0.47}}, "rise_from_the_clean_face_eV": {"rev-vdW-DF2": -0.18, "r²SCAN+rVV10": -0.2, "optB88-vdW": -0.2, "RPBE": -0.12, "range": "0.08 eV, 46% of their mean size (0.02 eV without RPBE)", "signs": "agree"}, "in_rev-vdW-DF2": {"bonded": "H to 1 Si", "bonded_on_the_clean_face": "H to 1 Si", "bonds_to_the_slab_Å": {"H1–Si(l)": [1.5]}, "bader_charge_e": -0.63, "work_function_eV": {"the_layer_alone": 4.62, "with_it": 4.42}, "wavenumbers_cm-1": "554 561 2044", "structure_Å": "H1 0.00 0.00 4.60; Si(l) -0.20 -0.10 3.11"}, "doubts": ["Some of these results are doubtful; see the notes after them."], "notes_on_the_results": {"doubts": ["H* moves distant atoms of the slab or the layer by up to 0.57 Å, so its energy may include a change of the face itself."]}, "run_times": ["a search for a fragment's layers with the learned potential PET-MAD (113 atoms): 2,237 s on 16 vCPUs (AMD EPYC).", "anneals by molecular dynamics, and relaxations with a learned potential, and not DFT (105 atoms): 147 s on one shared H100.", "relaxations with a learned potential, and not DFT, 2 runs (105 to 106 atoms): 1 to 4 s each on one shared H100.", "rev-vdW-DF2 relaxation of a slab in our DFT code, 8 runs (105 to 106 atoms): 75 to 155 s each on 16 vCPUs (AMD EPYC, Intel Xeon).", "rev-vdW-DF2 single point on a slab in our DFT code, with a search for lower electronic states, 6 runs (105 to 106 atoms): 18 to 795 s each on 16 vCPUs (AMD EPYC, Intel Xeon).", "a search for a fragment's poses with the learned potential PET-MAD (106 atoms): 80 s on 16 vCPUs (Intel Xeon).", "r²SCAN+rVV10 single point on a slab in our DFT code, with a search for lower electronic states, 3 runs (105 to 106 atoms): 111 to 304 s each on 16 vCPUs (AMD EPYC, Intel Xeon).", "optB88-vdW single point on a slab in our DFT code, with a search for lower electronic states, 3 runs (105 to 106 atoms): 37 to 59 s each on 16 vCPUs (AMD EPYC).", "RPBE single point on a slab in our DFT code, with a search for lower electronic states, 3 runs (105 to 106 atoms): 30 to 45 s each on 16 vCPUs (AMD EPYC, Intel Xeon).", "rev-vdW-DF2 force constants of an adsorbate by finite differences in our DFT code (106 atoms): 131 s on 16 vCPUs (Intel Xeon)."]}